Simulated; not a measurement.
{"formula": "Sr2ZnWO6", "space_group": "I4/m", "property": "band gap under pressure", "method": {"name": "r²SCAN, from cells of slightly less and more volume with the shape and atoms relaxed, at 0 K", "program": "dft", "known_error": "In our tests of r²SCAN on nine mostly stiff crystals without moments, the gap's dE/d ln V was on average 1.0 eV from the measured one and its dE/dP 7 meV per GPa, though a soft crystal's error per GPa can be many times that."}, "notes": ["The slopes leave out spin–orbit coupling, which can change them.", "The remaining notes are on the crystal's structure and ground state.", "In a wide-gap oxide of Ti, V, Nb, Ta, Mo or W, the gap in r²SCAN is typically 0 to 15% below the measured edge of absorption, by our tests."], "caution": "Some of these results are doubtful; see the notes after them.", "structure": {"cell": {"a": 5.575, "c": 8.031}, "sites": [["Sr", "4d", 0, 0.5, 0.25], ["Zn", "2a", 0, 0, 0], ["W", "2b", 0, 0, 0.5], ["O", "4e", 0, 0, 0.2608], ["O", "8h", 0.2187, 0.3024, 0]], "relaxed_in": "r²SCAN", "starting_structure": "a calculated one from the Materials Project"}, "values": {"gap_slope_with_pressure_meV_per_GPa": -14.1, "gap_slope_with_log_volume_eV": 2.12, "least_direct_gap_slope_with_log_volume_eV": null, "hydrostatic_bulk_modulus_GPa": 151}, "ground_state": {"method": "r²SCAN", "program": "dft", "energy_above_hull_meV_per_atom": 0, "band_gap_eV": 3.41, "band_gap_with_spin_orbit_eV": 3.33, "magnetic_order": "none"}, "notes_on_the_results": {"notes": ["With 2% less and more volume (steps of 0.02 in ln V), and the shape and atoms relaxed, the pressure changes by +3.16 and −2.86 GPa, which is a bulk modulus of 151 GPa. Each 1% of volume changes a by 0.37% and c by 0.26%.", "The r²SCAN gap changes by −44 meV when squeezed and by +41 meV when stretched, so dE/d ln V is 2.12 eV and dE/dP is −14.1 meV per GPa.", "The least direct gap changes by −38 meV when squeezed and by −4 meV when stretched. Those make no single slope. The squeezed side alone gives a dE/d ln V of 1.91 eV and the stretched side −0.19, and neither counts as a result.", "Its elastic constants didn't settle whether the structure is mechanically stable, and these results are for it with its symmetry kept."]}, "run_times": {"this_property": ["r²SCAN relaxation in a fixed cell, 5 runs (10 atoms, 300 k-points): from 7 s (1 step) to 18 s (5 steps) on 16 vCPUs (AMD EPYC), summing to 54 s.", "r²SCAN single point with band energies, 3 runs (10 atoms, 4×4×4 k-mesh): from 7 s (bands at 37 k-points) to 8 s (bands at 45 k-points) on 4 vCPUs (AMD EPYC), summing to 22 s.", "Together these used 16 vCPU-minutes."]}}